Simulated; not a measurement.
{"formula": "CePtSi2", "space_group": "Cmcm", "property": "relaxed structure and formation energy", "method": {"name": "r²SCAN", "program": "dft", "known_error": "On alloys and other crystals with few anions or none in our tests, it missed measured formation enthalpies by 0.05 eV per atom and volumes by 1.5% on average."}, "notes": ["A learned potential took the relaxation's first steps, and DFT finished it. No distortion of lower symmetry was looked for, except any that an order of spins or orbitals brings, so the crystal may be unstable against one.", "The values with spin–orbit coupling rest on a further run, with no atom moved and the spins started along c. All the others leave it out.", "The hull is built from a list of measured and predicted phases of these elements, in the same method. Most of those were relaxed by a learned potential and then loosely by DFT, which in a few left the potential's cell as it was.", "In our tests the cohesive energies of 22 transition metals missed by 0.4 eV per atom on average, and a compound carries its elements' errors in proportion.", "The states at the Fermi level are averaged over about 0.1 eV.", "A label such as Si1 counts that element's sites, in the structure's order.", "The formation energy is relative to fcc Ce, fcc Pt and diamond Si.", "r²SCAN leaves the 4f electron of trivalent Ce at the Fermi level, which can make an insulator a metal. A partly filled 4f shell has several states in r²SCAN, and a calculation can end in one that is up to 0.1 eV per atom above the lowest.", "r²SCAN can give a metal moments that are too large, or that the real one lacks, and can choose the wrong order.", "The moment on Ce is the spin alone, without the orbital moment, which opposes the spin and is usually larger."], "structure": {"cell": {"a": 4.294, "b": 16.749, "c": 4.235}, "sites": [["Ce", "4c", 0, 0.1043, 0.25], ["Pt", "4c", 0, 0.3201, 0.25], ["Si", "4c", 0, 0.4643, 0.25], ["Si", "4c", 0, 0.7509, 0.25]], "relaxed_in": "r²SCAN", "before_relaxation": {"source": "a measured one from the Crystallography Open Database", "space_group": "Cmcm", "cell": {"a": 4.288, "b": 16.718, "c": 4.238}, "sites": [["Ce", "4c", 0, 0.107, 0.25], ["Pt", "4c", 0, 0.316, 0.25], ["Si", "4c", 0, 0.457, 0.25], ["Si", "4c", 0, 0.749, 0.25]]}}, "values": {"formation_energy_eV_per_atom": -1.069, "energy_above_hull_meV_per_atom": 0, "cohesive_energy_eV_per_atom": 5.82, "band_gap_eV": 0.0, "states_at_fermi_level_per_eV_per_atom": 0.68, "unenhanced_sommerfeld_coefficient_mJ_per_K2_per_mol_of_atoms": 1.59, "density_g_per_cm3": 8.54, "volume_Å3_per_atom": 19.04, "magnetic_order": "antiferromagnetic", "kind_of_order_is_decided_in_this_method": true, "net_moment_μB_per_formula_unit": 0.0, "formation_energy_with_spin_orbit_eV_per_atom": -1.066, "band_gap_with_spin_orbit_eV": 0.0, "states_at_fermi_level_with_spin_orbit_per_eV_per_atom": 0.71, "dimensions_of_bonding": 3, "is_polar": false, "nearest_neighbours_Å": {"Pt–Si": 2.41, "Ce–Si": 3.18}, "neighbours": {"Ce": "10 Si at 3.18 to 3.26 Å and 4 Pt at 3.27 Å", "Pt": "5 Si (1 at 2.41, 2 at 2.43 and 2 at 2.44 Å) and 4 Ce at 3.27 Å", "Si1": "1 Pt at 2.41 Å, 2 Si at 2.43 Å and 6 Ce (2 at 3.18 and 4 at 3.23 Å)", "Si2": "4 Pt (2 at 2.43 and 2 at 2.44 Å), 4 Si at 3.02 Å and 4 Ce (2 at 3.22 and 2 at 3.26 Å)"}, "shortest_distances_of_other_pairs_Å": {"Pt–Pt": 3.82}, "lowest_mixture_of_other_formulas": [{"formula": "Ce2Pt3Si5", "space_group": "Ibam", "share_of_atoms": 0.625, "formation_energy_eV_per_atom": -1.044, "structure_is_by_analogy": true}, {"formula": "Ce2PtSi3", "space_group": "P6/mmm", "share_of_atoms": 0.375, "formation_energy_eV_per_atom": -1.058, "structure_is_by_analogy": true}], "energy_above_that_mixture_meV_per_atom": -20}, "measured": ["Measured at an unlisted temperature: a = 4.288 Å, b = 16.718 Å and c = 4.238 Å (Lee et al., Physical Review B 42, 6542, 1990; COD 1527722). The relaxed volume is 0.2% larger. In the measured cell, the relaxed fractional coordinates put every atom within 0.13 Å of its measured place. One Si atom's 2 nearest Si in the measured crystal lie at a mean of 2.56 Å, and in the relaxed one the same atoms lie at a mean of 2.43 Å. Either the calculation or the measurement may be at fault, since published coordinates are often much less sure than the cell.", "The measured magnetic order is antiferromagnetic, a spin-density wave, at 0.24 K, by neutron diffraction, on a single crystal (Dissanayake et al., arXiv:2206.08231, 2022).", "The measured ordered moment of its Ce atoms is 0.45 μB, averaged over a spin-density wave, at 0.3 K, by neutron diffraction, on a polycrystal (Dissanayake et al., arXiv:2206.08231, 2022). In Ce the orbital moment opposes the spin and is often the larger, so the measured moment can't be compared with a calculated spin, and any nearness of the two is chance.", "A real order can be non-collinear, or repeat over a longer distance than any of the few arrangements that are calculated.", "An ordered moment that is measured by neutrons includes the orbital part, and in an antiferromagnet is lowered by zero-point fluctuations of the spins, while a calculated one is the spin within a sphere.", "Measured: Sommerfeld coefficient 150 mJ/(K²·mol of atoms).", "Measured: band gap 0 eV (a metal, no gap).", "Measured: volume 18.99 Å³/atom (diffraction)."], "notes_on_the_results": {"notes": ["Learned potentials relaxed some other structures of this formula and put them higher, and DFT didn't calculate them. The nearest is in space group Immm, and is estimated to lie about 60 meV per atom higher.", "The relaxed crystal is itself among the listed phases, one from the Materials Project, and the Materials Project or the COD lists a sample in its space group."]}, "run_times": {"relaxation_and_ground_state": ["r²SCAN single point, 7 runs (8 atoms): from 25 s (270 k-points, light settings) to 1.8 min (270 k-points, spin-polarised, light settings) on 4 vCPUs (AMD EPYC), summing to 8.2 min.", "r²SCAN single point, 10 runs (spin-polarised): from 28 s (16 atoms, 160 k-points, light settings) to 3.9 min (16 atoms, 192 k-points, light settings) on 16 vCPUs, summing to 18 min.", "r²SCAN single point (16 atoms, 280 k-points, spin-polarised): 12 min on 32 vCPUs (AMD EPYC).", "r²SCAN relaxation, 5 runs (spin-polarised): from 70 s (8 atoms, 280 k-points, 6 steps) to 25 min (16 atoms, 280 k-points, 5 steps) on 16 vCPUs (AMD EPYC), summing to 49 min.", "r²SCAN single point, with its SCF unconverged (16 atoms, 280 k-points, spin-polarised): 6.5 min on 16 vCPUs (AMD EPYC).", "r²SCAN single point with band energies, with its SCF unconverged, 2 runs (16 atoms, 280 k-points, bands at 427 k-points, spin-polarised): 6.9 to 17 min each on 16 vCPUs (AMD EPYC).", "r²SCAN single point with band energies (16 atoms, 280 k-points, bands at 427 k-points, spin-polarised): 22 min on 32 vCPUs (Intel Xeon).", "r²SCAN single point with density of states (16 atoms, 75 k-points, 600-point k-mesh for the density of states, spin-polarised): 2.1 min on 16 vCPUs (AMD EPYC).", "r²SCAN+SOC single point with density of states (16 atoms, 75 k-points, 600-point k-mesh for the density of states): 23 min on 16 vCPUs (AMD EPYC).", "Together these used 52 vCPU-hours."]}}